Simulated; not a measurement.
{"formula": "La5PtTe2", "space_group": "Pbam", "property": "electric field gradients and quadrupole couplings", "method": {"name": "r²SCAN+rVV10", "program": "our DFT code", "known_error": "In our tests on 74 crystals, none a known magnet or with a U, 83 quadrupole couplings lay typically 10% from the measured ones, but small ones can be far off, and in four salts with nearly degenerate d orbitals Fe's Mössbauer splittings were mostly 1.6 to 3 times too large."}, "notes": ["The gradients are for atoms at rest. Vzz is the tensor's principal value of largest size. A coupling is the size of eQVzz/h, for the isotope's tabulated quadrupole moment Q (Stone, IAEA, INDC(NDS)-0833, 2021). A site's number counts its element's sites in the structure's order. The gradients are calculated with harder PAW data than usual, which can change the gradients at elements other than Pt by about a tenth.", "Spin–orbit coupling is left out, which can move the gradients at and beside Pt and Te. In our tests it moved some heavy elements' by next to nothing, and Bi's in Bi₂Se₃ by over half.", "The gradient at Pt is what is left of large parts that cancel. In our repeats of gradients over 0.3 × 10²¹ V/m² that passed our other checks, our DFT code's and VASP's sizes differed by over a quarter at 3 of 36 sites of Pd and 12 of 55 of Pt.", "At La1, La2, La3 and Te, a coarser mesh of k-points may change the gradient by up to a quarter, or by 0.04 × 10²¹ V/m² where it is small.", "The gradients are those of the magnetic state, whose order, uneven filling of the orbitals or slight distortion can give a site a gradient or an asymmetry that the structure's symmetry forbids. Where it makes a site's atoms differ, the largest is given. An NQR line leaves out the hyperfine field of that order, which would split it."], "caution": "The crystal's structure or ground state is in some doubt; see the notes after the results.", "structure": {"cell": {"a": 8.388, "b": 12.91, "c": 4.609}, "sites": [["La", "2a", 0, 0, 0], ["La", "4g", 0.1366, 0.2966, 0], ["La", "4h", 0.1987, 0.5639, 0.5], ["Pt", "2c", 0, 0.5, 0], ["Te", "4h", 0.0815, 0.8246, 0.5]], "relaxed_in": "r²SCAN+rVV10", "starting_structure": "a calculated one from the Alexandria database"}, "values": {"sites": {"La1": {"Vzz_1e21_V_per_m2": 14.4, "asymmetry": 0.68, "isotope": "139La", "quadrupole_coupling_size_MHz": 71.7, "highest_NQR_line_MHz": 14.6}, "La2": {"Vzz_1e21_V_per_m2": -3.55, "asymmetry": 0.05, "isotope": "139La", "quadrupole_coupling_size_MHz": 17.7, "highest_NQR_line_MHz": 3.78}, "La3": {"Vzz_1e21_V_per_m2": 7.58, "asymmetry": 0.73, "isotope": "139La", "quadrupole_coupling_size_MHz": 37.7, "highest_NQR_line_MHz": 7.62}, "Te": {"Vzz_1e21_V_per_m2": -3.11, "asymmetry": 0.59}}}, "ground_state": {"method": "r²SCAN+rVV10", "program": "our DFT code", "energy_above_hull_meV_per_atom": 47, "magnetic_order": "ferromagnetic", "kind_of_order_is_decided_in_this_method": false}, "notes_on_the_results": {"notes": ["By Löwdin's projections, Pt's d orbitals hold 8.81 electrons, and dxy + dx²−y² − (dxz + dyz)/2 − dz² is +0.06, with z along the axis of Vzz. These counts move charge from anions to cations, so they compare only between sites with like neighbours, and to about 0.03 electron. A positive imbalance makes Vzz more positive, but uneven p orbitals, which aren't counted, often outweigh it.", "The remaining notes are on the crystal's structure and ground state.", "The magnetic order is undecided, since the lowest states are too close to rank with confidence. DFT often gives a metal weak moments that the real one lacks, so this one's may not be real."]}, "run_times": {"this_property": ["Our DFT code, r²SCAN+rVV10 single point with electric field gradients, 2 runs (16 atoms, spin-polarised, 800 eV cutoff): 2.1 min (180 k-points) and 5.7 min (384 k-points) on 16 vCPUs (AMD EPYC).", "Our DFT code, r²SCAN+rVV10 single point (16 atoms, 180 k-points, spin-polarised): 2.0 min on 16 vCPUs (Intel Xeon).", "Together these used 2.6 vCPU-hours."]}}